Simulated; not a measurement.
{"formula": "Li3Pm2TmSe6", "space_group": "C2/m", "property": "band gap", "method": {"name": "HSE06, without phonons or spin–orbit coupling", "program": "our DFT code", "known_error": "In our tests on six semiconductors with 4f electrons in the core, HSE06's gap was narrower than the measured one, mostly an edge of absorption, by 0.35 eV on average and by up to 0.6."}, "notes": ["Real 4f levels can lie within the gap, and absorb light below it.", "Coordinates of k are in the reciprocal axes of the conventional cell.", "The remaining notes are on the crystal's structure and ground state.", "Pm and Tm are calculated as trivalent, with their 4f electrons held in the core, so those moments and levels are left out. Their PAW files are pslibrary's, regenerated with an added f projector that was set by agreement with VASP.", "Tm's empty 4f level may really lie below the conduction band, and narrow the gap."], "structure": {"cell": {"a": 7.129, "b": 12.356, "c": 6.923, "beta": 109.97}, "sites": [["Li", "2a", 0, 0, 0], ["Li", "4g", 0, 0.3383, 0], ["Pm", "4h", 0, 0.1671, 0.5], ["Tm", "2d", 0, 0.5, 0.5], ["Se", "4i", 0.2604, 0, 0.7522], ["Se", "8j", 0.2459, 0.3386, 0.7543]], "relaxed_in": "r²SCAN", "starting_structure": "a calculated one from the Alexandria database"}, "values": {"band_gap_eV": 2.25, "gap_type": "indirect", "valence_top_at": "Γ", "conduction_bottom_at": "zone-boundary point k = (0, 1, 0)", "least_direct_gap_eV": 2.8, "least_direct_gap_at": "zone-boundary point k = (0.5, 0.5, −0.5)"}, "ground_state": {"method": "r²SCAN", "program": "our DFT code", "energy_above_hull_meV_per_atom": 4, "band_gap_eV": 1.86, "magnetic_order_without_4f_moments": "none"}, "run_times": {"this_property": ["Our DFT code, HSE06 single point with band energies (12 atoms, 36 k-points, bands at 3 k-points): 1.9 min on 16 vCPUs (Intel Xeon)."]}}